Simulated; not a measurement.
{"material": "amorphous Hf₈₀Sc₁₄Y₆ oxide", "family": "amorphous high-κ oxides", "design": {"base": "Hf", "second": "Y", "second_percent": 6, "third": "Sc", "third_percent": 14, "fourth": null, "fourth_percent": 0, "nitrogen": 0}, "nominal_atomic_percent": {"Hf": 27.59, "O": 65.52, "Sc": 4.83, "Y": 2.07}, "method": "One cell of this glass, which learned potentials quenched from the melt and DFT then relaxed. One cell's values scatter about the glass's. Springs kept the hot anions from pairing. So fast a quench leaves more disorder than a real glass has, and the composition may really crystallise or unmix. VASP then calculated the cells in r²SCAN+rVV10 at one k-point, without spin. A cell counts as relaxed if no force is over 0.15 eV/Å. A learned potential proposes how the ions follow a strain or a field, and directions in which it slides are pinned. That can leave one cell's modulus a fifth too high. The moduli are Voigt's averages, an upper bound. Neighbours are counted within 1.32 times the cation's usual distance to its three nearest anions, and their means are over the cations. The mean bond length averages each kind of bond's median. The formation energy is from the elements' crystals and molecules, whose runs had their own cutoff and k-meshes, with no correction. The electrons' responses are plain r²SCAN's. The spectrum is of independent electrons on a finer mesh, with the empty bands raised by HSE06's shift. Tauc's line is fitted where α is 30,000 to 200,000 per cm, and no gap is given where it ends well below the cells' lowest transitions. The index is at 633 nm, from ε∞ in a finite field, with that spectrum's dispersion.", "check_against_measurements": {"summary": "Against measurements on dense films and bulk glasses of oxides and oxynitrides, this method's mean error, and its root-mean-square error in a change, were: density 1% low and 5% (45 cases); Young's modulus 18% low and 21% (29 cases); index 1% high and 3% (34 cases); dielectric constant κ 3% low and 37% (76 cases); Tauc gap 13% low and 23% (31 cases, and 1 with no value). Over amorphous materials of all sorts, they were 1% high and 2% for 50 bond lengths, and 1% high and 13% for 53 coordination numbers. No formation energy or thermal conductivity was compared.", "properties": {"density": {"bar": "met", "least_change_taken_as_resolved": "12%"}, "Young's modulus": {"bar": "missed, with an error in a change of 21% (23% among films), against a bar of 11% and 64% for predicting no change", "least_change_taken_as_resolved": "26%"}, "refractive index": {"bar": "missed, with an error in a change of 4.1% among films, against a bar of 3.5% and 19% for predicting no change", "least_change_taken_as_resolved": "7%"}, "dielectric constant κ": {"bar": "missed, with an error in a change of 37% (45% among films), against a bar of 15% and 90% for predicting no change", "least_change_taken_as_resolved": "57%"}, "Tauc gap": {"bar": "missed, with an error in a change of 23%, against a bar of 9% and 39% for predicting no change", "least_change_taken_as_resolved": "26%"}, "mean bond length": {"bar": "missed, with an error in a change of 2.7% among films, against a bar of 2% and 22% for predicting no change", "least_change_taken_as_resolved": "4%"}, "mean coordination number": {"bar": "missed, with an error in a change of 13% (15% among films), against a bar of 10% and 69% for predicting no change", "least_change_taken_as_resolved": "17%"}}}, "atoms_in_the_cell": {"Hf": 27, "O": 66, "Sc": 5, "Y": 3}, "density_g_per_cm3": 8.238, "youngs_modulus_gpa": 112.462, "mean_coordination": 6.257, "mean_bond_length_angstrom": 2.124, "formation_energy_ev_per_atom": -3.739, "bulk_modulus_gpa": 116.67, "shear_modulus_gpa": 41.984, "failures": [], "structure_from_the_learned_potential": {"cubic_cell_side_angstrom": 10.882, "positions_angstrom": {"Hf": [[7.198, 6.525, 10.014], [5.128, 4.076, 6.124], [6.328, 3.022, 2.747], [2.864, 1.944, 4.488], [4.793, 8.917, 9.34], [2.245, 3.166, 10.411], [9.514, 8.377, 7.935], [0.182, 3.708, 4.175], [9.155, 0.669, 3.143], [3.309, 4.506, 2.652], [10.581, 0.565, 9.323], [2.901, 6.516, 5.168], [8.721, 3.246, 8.708], [1.715, 8.898, 6.897], [4.442, 0.765, 0.34], [6.473, 9.889, 3.02], [4.913, 6.816, 1.03], [8.3, 5.239, 5.698], [1.169, 0.166, 1.878], [1.752, 8.731, 10.2], [5.7, 3.459, 9.9], [0.028, 5.884, 9.963], [8.846, 5.994, 2.148], [3.59, 9.319, 3.399], [6.408, 8.007, 6.507], [1.253, 7.328, 2.509], [9.808, 3.338, 1.018]], "O": [[5.017, 10.402, 4.418], [5.585, 2.379, 0.809], [9.319, 1.417, 7.762], [2.872, 10.663, 6.538], [2.155, 9.133, 1.779], [8.059, 3.648, 6.871], [3.402, 4.185, 0.714], [2.038, 8.299, 4.3], [9.397, 5.359, 0.284], [1.836, 3.042, 3.117], [0.535, 10.351, 0.059], [1.269, 1.944, 8.916], [7.842, 5.868, 3.847], [3.528, 7.611, 10.556], [3.95, 2.133, 9.51], [10.761, 10.294, 3.226], [8.339, 9.745, 2.507], [9.609, 2.133, 10.261], [10.315, 4.61, 2.577], [0.868, 7.167, 0.518], [8.594, 7.044, 6.476], [5.111, 4.211, 8.115], [10.141, 7.363, 2.942], [3.214, 6.614, 2.244], [9.524, 2.426, 4.317], [5.381, 9.637, 7.478], [10.657, 9.009, 6.367], [5.286, 8.127, 2.652], [7.205, 6.578, 1.172], [4.311, 2.728, 3.304], [4.175, 2.23, 6.038], [8.99, 7.007, 9.308], [7.987, 3.711, 1.822], [10.313, 4.901, 5.587], [1.146, 10.173, 8.445], [3.083, 8.151, 8.238], [7.466, 4.567, 9.606], [6.033, 8.141, 10.706], [0.513, 7.711, 8.89], [6.282, 5.931, 5.964], [2.094, 5.017, 9.171], [8.747, 0.01, 4.969], [4.49, 7.787, 5.184], [0.615, 4.08, 0.182], [5.385, 5.113, 2.316], [7.023, 2.172, 9.199], [1.644, 5.57, 3.78], [7.033, 8.463, 4.552], [10.524, 1.643, 1.882], [7.846, 9.236, 7.195], [1.479, 2.962, 5.659], [4.763, 10.428, 1.874], [6.664, 1.069, 6.647], [6.628, 3.545, 4.717], [9.247, 9.971, 9.198], [3.249, 10.267, 9.945], [5.25, 5.52, 10.336], [5.726, 10.669, 9.982], [4.234, 5.089, 4.495], [2.471, 1.449, 0.777], [3.392, 5.264, 6.76], [5.817, 7.193, 8.362], [10.304, 4.582, 8.498], [2.522, 0.223, 3.528], [1.46, 6.856, 6.481], [7.067, 1.112, 2.961]], "Sc": [[4.958, 0.27, 6.199], [8.346, 1.751, 5.925], [3.917, 5.955, 8.676], [5.854, 6.475, 3.932], [2.712, 0.7, 8.388]], "Y": [[7.306, 0.092, 8.5], [1.156, 4.655, 7.123], [9.317, 8.799, 4.558]]}}, "structure_relaxed_by_dft": {"cubic_cell_side_angstrom": 10.867, "positions_angstrom": {"Hf": [[7.182, 6.51, 10.005], [5.128, 4.068, 6.117], [6.311, 3.031, 2.74], [2.857, 1.905, 4.511], [4.787, 8.917, 9.338], [2.24, 3.185, 10.39], [9.497, 8.358, 7.918], [0.189, 3.704, 4.168], [9.135, 0.659, 3.122], [3.295, 4.472, 2.673], [10.577, 0.564, 9.291], [2.895, 6.5, 5.15], [8.707, 3.239, 8.685], [1.717, 8.893, 6.854], [4.42, 0.772, 0.338], [6.46, 9.874, 3.012], [4.899, 6.787, 1.037], [8.292, 5.232, 5.69], [1.164, 0.177, 1.864], [1.756, 8.725, 10.17], [5.697, 3.456, 9.889], [0.013, 5.892, 9.946], [8.825, 5.972, 2.145], [3.581, 9.308, 3.384], [6.393, 7.997, 6.501], [1.25, 7.323, 2.496], [9.786, 3.332, 1.003]], "O": [[5.007, 10.393, 4.412], [5.566, 2.383, 0.819], [9.327, 1.416, 7.735], [2.867, 10.676, 6.484], [2.144, 9.115, 1.773], [8.032, 3.636, 6.857], [3.384, 4.204, 0.731], [2.03, 8.289, 4.305], [9.374, 5.364, 0.283], [1.834, 2.998, 3.123], [0.544, 10.342, 0.041], [1.273, 1.964, 8.899], [7.83, 5.879, 3.851], [3.529, 7.605, 10.548], [3.946, 2.143, 9.499], [10.742, 10.272, 3.213], [8.324, 9.717, 2.483], [9.596, 2.123, 10.238], [10.302, 4.598, 2.57], [0.886, 7.148, 0.508], [8.584, 7.038, 6.466], [5.113, 4.21, 8.107], [10.133, 7.339, 2.934], [3.211, 6.601, 2.286], [9.523, 2.409, 4.303], [5.367, 9.629, 7.471], [10.644, 8.997, 6.351], [5.273, 8.11, 2.657], [7.173, 6.55, 1.176], [4.308, 2.712, 3.335], [4.173, 2.227, 6.054], [8.975, 6.986, 9.288], [7.977, 3.74, 1.834], [10.298, 4.887, 5.586], [1.162, 10.182, 8.405], [3.066, 8.173, 8.239], [7.466, 4.55, 9.608], [6.018, 8.126, 10.706], [0.504, 7.712, 8.872], [6.275, 5.92, 5.972], [2.104, 5.014, 9.161], [8.715, 10.859, 4.949], [4.484, 7.774, 5.205], [0.599, 4.075, 0.176], [5.375, 5.083, 2.32], [7.018, 2.161, 9.194], [1.634, 5.531, 3.785], [7.015, 8.452, 4.551], [10.504, 1.64, 1.869], [7.827, 9.224, 7.193], [1.48, 2.946, 5.66], [4.745, 10.413, 1.867], [6.669, 1.073, 6.642], [6.628, 3.559, 4.705], [9.245, 9.959, 9.177], [3.242, 10.277, 9.927], [5.239, 5.503, 10.323], [5.718, 10.66, 9.981], [4.242, 5.088, 4.491], [2.461, 1.46, 0.774], [3.393, 5.244, 6.747], [5.811, 7.184, 8.366], [10.288, 4.574, 8.489], [2.508, 0.212, 3.502], [1.471, 6.845, 6.486], [7.058, 1.113, 2.945]], "Sc": [[4.973, 0.276, 6.187], [8.352, 1.736, 5.91], [3.914, 5.953, 8.657], [5.848, 6.461, 3.935], [2.713, 0.728, 8.346]], "Y": [[7.306, 0.087, 8.505], [1.159, 4.638, 7.117], [9.315, 8.775, 4.543]]}}, "run_times": ["melt and quench on the learned potential PET-MAD-S 1.6 (with VASP's single points, to correct its pressure), 6 runs (99 to 101 atoms): 6,806 to 11,150 s each on 4 vCPUs (AMD EPYC).", "r²SCAN+rVV10 relaxation in VASP, 6 runs (99 to 101 atoms): 392 to 2,817 s each on 16 vCPUs (AMD EPYC, Intel Xeon).", "r²SCAN response to a field in VASP, 4 runs (99 to 101 atoms): 1,156 to 2,611 s each on 16 vCPUs (AMD EPYC, Intel Xeon).", "r²SCAN+rVV10 force constants in VASP, 4 runs (99 to 101 atoms): 679 to 839 s each on 16 vCPUs (AMD EPYC, Intel Xeon).", "r²SCAN+rVV10 elastic constants in VASP, 6 runs (99 to 101 atoms): 1,111 to 3,958 s each on 16 vCPUs (AMD EPYC, Intel Xeon).", "HSE06 levels in VASP, 4 runs (99 to 101 atoms): 263 to 504 s each on 16 vCPUs (AMD EPYC).", "r²SCAN optical spectrum in VASP, 4 runs (99 to 101 atoms): 639 to 1,094 s each on 16 vCPUs (AMD EPYC)."]}